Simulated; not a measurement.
{"formula": "Ba3Y2F12", "space_group": "P4/mbm", "property": "orbital make-up of the electronic states", "method": {"name": "r²SCAN, with Löwdin's projections of the states", "program": "our DFT code", "known_error": "In our tests on 61 crystals, our DFT code and VASP agreed within 0.05 eV on a centre and 1 point on a share nine times in ten, but another choice of orbitals often changes a share by 10 to 60% of itself, and typically moves a centre by 0.1 eV, or by 0.3 for an early metal's d and 0.7 for a metal's p."}, "notes": ["Our DFT code projects the states on free atoms' orbitals, made orthogonal by Löwdin's method, and our own script averages over energy, so counts and shares are approximate.", "A shell's centre is the mean energy of the middle 80% of its filled states, over all its element's atoms, and its marks are the means around their 10% and 90% points. Its count includes its share of the bonds, so a formally empty shell has one too.", "What a shell has below the lowest energy that is counted, as in the 2s bands of N, O and F, is left out, so its count can be short.", "Energies are from the valence-band top, and states are counted down to −12 eV, or −17 for Ba 5p. A shell may have gaps between its marks, so its centre is a mean and needn't be a level. Weight in a distant band can pull a mark far out, and the centre too.", "The shares of the highest filled and the lowest empty state are means over any states that are degenerate with them. Those within 0.3 eV can differ, since a flatter band nearby can outweigh that state.", "The rest of the states lies in shells that aren't named, such as most elements' outer s, or in no orbital, as between the atoms. Most metals' empty p shells aren't projected on, so their neighbours' counts and shares take in part of that weight.", "The empty d shell of Ba is projected on for the shares, and not for the counts.", "The d shells of Ba and Y are wide enough to take in part of the neighbours' states, so their weight in the filled states can be too high.", "These states are calculated without spin–orbit coupling, which would split Ba 5p.", "The remaining notes are on the crystal's structure and ground state.", "The gap of a halide in r²SCAN is typically 25 to 35% too narrow, by our tests."], "structure": {"cell": {"a": 9.624, "c": 5.755}, "sites": [["Ba", "2a", 0, 0, 0], ["Ba", "4h", 0.1785, 0.6785, 0.5], ["Y", "4g", 0.3661, 0.8661, 0], ["F", "4f", 0, 0.5, 0.2332], ["F", "4g", 0.198, 0.698, 0], ["F", "16l", 0.0608, 0.2189, 0.2622]], "relaxed_in": "r²SCAN", "starting_structure": "a calculated one from the Materials Project"}, "values": {"filled_shells": {"Ba 5p": {"electrons_per_atom": 5.9, "centre_eV": -8.47, "lower_mark_eV": -8.7, "upper_mark_eV": -7.3}, "Y 4d": {"electrons_per_atom": 1.0, "centre_eV": -2.06, "lower_mark_eV": -3.5, "upper_mark_eV": -1.1}, "F 2p": {"electrons_per_atom": 5.7, "centre_eV": -1.26, "lower_mark_eV": -2.4, "upper_mark_eV": -0.3}}, "shares_within_0.3_eV_of_the_valence_band_top_percent": {"F 2p": 98, "Ba 5d": 1, "the rest": 1}, "shares_within_0.3_eV_of_the_conduction_band_bottom_percent": {"Y 4d": 53, "Ba 5d": 26, "F 2p": 9, "the rest": 12}, "shares_of_the_highest_filled_state_percent": {"F 2p": 99, "the rest": 1}, "shares_of_the_lowest_empty_state_percent": {"Y 4d": 42, "Ba 5d": 21, "F 2p": 6, "the rest": 31}}, "ground_state": {"method": "r²SCAN", "program": "our DFT code", "energy_above_hull_meV_per_atom": 30, "magnetic_order": "none"}, "notes_on_the_results": {"notes": ["The highest energy at which Ba 5p holds most of the states is −8.16 eV, and the next band begins 5.20 eV above that."]}, "run_times": {"this_property": ["Our DFT code, r²SCAN single point with density of states, 2 runs (34 atoms, 45 k-points, 360-point k-mesh for the density of states): 47 to 49 s each on 16 vCPUs (AMD EPYC).", "Of these, the runs added for the analysis of the shells (methods run: r²SCAN) used 13 vCPU-minutes.", "Of these, the runs added for the analysis of the band edges (methods run: r²SCAN) used 13 vCPU-minutes.", "A calculation may also rest on runs that weren't added for it."]}}